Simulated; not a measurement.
{"formula": "Y2IrPtSi4", "space_group": "Amm2", "property": "plasma frequency and Fermi velocity", "method": {"name": "r²SCAN", "program": "The DFT code and BoltzTraP2 26.3.1", "known_error": "In our tests on 28 metals, its plasma frequencies missed the measured ones by 13% in the median and were mostly too high, most of all in the magnets Fe and FeSn, at 1.7 and 2.6 times the measured."}, "notes": ["BoltzTraP2 interpolated the bands from 265 irreducible k-points. The sums over the Fermi surface are at 300 K, without spin–orbit coupling. The plasma frequency is Drude's, unscreened. All electrons are taken to have one mean free path λ, which isn't calculated. Correlations that make electrons heavier are left out."], "structure": {"cell": {"a": 4.166, "b": 4.131, "c": 16.723}, "sites": [["Y", "2a", 0, 0, 0], ["Y", "2b", 0.5, 0, 0.2094], ["Ir", "2a", 0, 0, 0.7833], ["Pt", "2b", 0.5, 0, 0.4311], ["Si", "2a", 0, 0, 0.355], ["Si", "2a", 0, 0, 0.6435], ["Si", "2b", 0.5, 0, 0.5719], ["Si", "2b", 0.5, 0, 0.8534]], "relaxed_in": "r²SCAN", "starting_structure": "a calculated one from the Open Quantum Materials Database"}, "values": {"plasma_frequency_eV": 4.89, "rms_fermi_velocity_1e5_m_per_s": 7.1, "resistivity_times_mean_free_path_1e-16_ohm_m2": 15.1, "lowest_plasma_frequency_eV": 2.91, "highest_plasma_frequency_eV": 5.75, "resistivity_times_mean_free_path_along_best_axis_1e-16_ohm_m2": 11.4, "resistivity_times_mean_free_path_along_worst_axis_1e-16_ohm_m2": 40.1}, "ground_state": {"method": "r²SCAN", "program": "dft", "energy_above_hull_meV_per_atom": 22, "magnetic_order": "none"}, "notes_on_the_results": {"notes": ["The plasma frequency is 5.75 eV along b, 5.51 along a and 2.91 along c, with a root mean square of 4.89. On their own k-mesh, these sums have 0.33 states per eV and atom at the Fermi level.", "The resistivity times λ is 11.4 × 10⁻¹⁶ Ω m² along b, 11.7 along a and 40.1 along c, with a harmonic mean of 15.1."]}, "run_times": {"this_property": ["r²SCAN single point with band energies (8 atoms, 320 k-points, bands at 112 k-points): 21 s on 4 vCPUs (AMD EPYC).", "r²SCAN single point with band energies, 2 runs (8 atoms, 320 k-points): 9 s (bands at 265 k-points) and 17 s (bands at 320 k-points) on 16 vCPUs (AMD EPYC).", "BoltzTraP2, band interpolation and Boltzmann transport, 2 runs (8 atoms, 5 bands): 7 s (265 irreducible k-points) and 8 s (112 irreducible k-points) on 4 vCPUs (Intel Xeon).", "Together these used 9.3 vCPU-minutes."]}}